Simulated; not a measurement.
{"formula": "Cu2ZnGeSe4", "space_group": "I-42m", "property": "point defect", "of": {"defect": "Pr on Cu's site"}, "method": {"name": "HSE06 supercell at one k-point, with the atoms relaxed from where r²SCAN left them after a search in PBEsol, and corrected for its size, with the 4f electrons of Pr held in the core, as many as Pr³⁺ has", "program": "VASP 6.6.1, with our DFT code for the band gap and the permittivities, and pydefect 0.10.1 for the correction", "known_error": "This sort of defect wasn't checked systematically, but donors' levels deeper than 0.1 eV were 0.3 eV from measured ones on average, and anion vacancies' 0.5 eV; any level at which the 4f shell of Pr gains or loses an electron is missing, and so is any charge that needs one; those tests had no relaxation in the hybrid and no host whose gap r²SCAN closes."}, "notes": ["Only the nearest neighbours are listed, so longer bonds may be left out.", "The remaining notes are on the crystal's structure and ground state.", "Another structure of this formula, one from our own calculations in space group I-4, lies 5 meV per atom below the crystal.", "r²SCAN puts Cu's and Ag's filled d levels too high, so such a compound's gap is typically 0.6 to 1.1 eV too narrow, and can close."], "caution": "Some of these results are doubtful; see the notes after them.", "structure": {"cell": {"a": 5.58, "c": 11.187}, "sites": [["Cu", "4d", 0, 0.5, 0.25], ["Zn", "2a", 0, 0, 0], ["Ge", "2b", 0, 0, 0.5], ["Se", "8i", 0.2451, 0.2451, 0.3709]], "relaxed_in": "r²SCAN", "starting_structure": "a calculated one from the Materials Project"}, "values": {"host_band_gap_eV": 0.93, "further_charges_may_be_stable": true}, "ground_state": {"method": "r²SCAN", "program": "our DFT code", "energy_above_hull_meV_per_atom": 8, "magnetic_order": "none"}, "notes_on_the_results": {"notes": ["Charges from +2 to 0 were calculated, in a supercell of 48 atoms whose images lie 10.4 Å apart. There, at one mean-value k-point, away from Γ, VASP relaxed ten defect structures with PBEsol, and then, with r²SCAN, the best at each charge that the defect held. A relaxation stops, often at its first step in the second functional, once it is predicted to gain under 4 meV more in the first or 8 meV in the second, and that gain is counted. One that runs out of steps may have up to 50 meV left. The size correction (after Kumagai and Oba) uses a static permittivity of 12.8 to 13.3 by axis, from our DFT code's perturbation theory with r²SCAN. That functional gives this crystal a direct gap of only 0.09 eV, so the permittivity is a rough one, from a coarse k-mesh that avoids the points of high symmetry.", "VASP then relaxed the perfect cell and three of the defect's structures in HSE06, on the same lattice. The perfect cell's atoms moved by up to 0.04 Å, which gained 0.13 eV, and the defect's structures were given the same moves beforehand. The valence-band top is the perfect cell's highest level, moved by r²SCAN's step from its k-point to the true top. The gap of 0.93 eV is HSE06's by our DFT code on r²SCAN's structure, plus the 0.13 eV by which relaxing widened it at the cell's k-point.", "With r²SCAN, VASP also ran the states that are stable or nearly so in a larger supercell, of 128 atoms whose images lie 15.8 Å apart, but at a charge of +1, a carrier that was held in the first cell didn't stay localised there. So they all keep the first cell's energies, of which that state's is less sure than usual.", "As the Fermi level rises through the gap, the defect's charge goes from +2 to 0. (+2/0) lies 0.73 eV above the valence-band top and 0.21 eV below the conduction-band bottom. It takes more than one electron at once (negative U), and there the charge +1 lies 0.12 eV higher. No negative state was found to be stable in the gap.", "Counting from the valence-band top, the study from r²SCAN's energies, in HSE06's gap of 0.80 eV on r²SCAN's structure, has (+2/0) at 0.67 eV.", "At a charge of +2, it has 4 Se at 2.79 Å, where Cu had 4 Se at 2.41 Å. At a charge of 0, it has 5 Se at 2.77 to 2.97 Å, 1 Cu at 3.05 Å and 1 Zn at 3.37 Å, where Cu had 4 Se at 2.41 Å, and lies 1.0 Å off the site, and 2 Se atoms have moved 0.6 to 0.8 Å off their sites.", "The defect's own relaxation in HSE06 gained 0.05 eV at +2, 0.06 eV at +1 and 0.08 eV at 0.", "The following capture's numbers are only for information, and aren't settled, since one of its two states isn't counted as stable. At a charge of 0 the defect can capture a hole from the valence-band top, which frees 0.60 eV. The atoms then move, by 5.6 amu^½ Å in mass-weighted distance, and give 0.46 eV to phonons, so the emission peaks at 0.15 eV. By the forces that set off that motion, the phonons' mean energy is 17 meV, and so the Huang–Rhys factor is 28. That makes the band 0.20 eV wide at half its height in the cold, and 0.37 eV at 300 K. The two states' parabolas cross 0.01 eV up, which is the classical barrier to capture without light. Any error in HSE06's gap passes into these energies. This capture is at the level (+1/0), 0.60 eV above the valence-band top and 0.33 eV below the conduction-band bottom. That isn't among the levels above, since the state at a charge of +1 misses being stable by 0.12 eV where it comes nearest. In that state, with one unpaired electron and 64% of the atoms' spin on one Ge and three Se, it has 4 Se at 2.76 to 3.00 Å and 1 Cu at 3.07 Å, where Cu had 4 Se at 2.41 Å, and lies 1.0 Å off the site.", "The 4f electrons of Pr are held in the core, so any band edge, level or trapping that they would bring is left out. No run was made at a negative charge, since the search stops where PBEsol shows no level of the defect's own for more electrons, so such a state isn't ruled out."]}, "run_times": {"this_property": ["Our DFT code, r²SCAN single point (8 atoms, 75 k-points): 7 s on 4 vCPUs (AMD EPYC).", "Our DFT code, HSE06 single point with band energies, 2 runs (8 atoms, 5×5×5 k-mesh): 74 s (bands at 2 k-points) and 80 s (bands at 3 k-points) on 16 vCPUs (AMD EPYC).", "Our DFT code, HSE06 single point (8 atoms, 5×5×5 k-mesh): 39 s on 16 vCPUs (AMD EPYC).", "Our DFT code, r²SCAN single point with band energies (8 atoms, 147 k-points, bands at 4 k-points): 9 s on 4 vCPUs (AMD EPYC).", "Our DFT code, r²SCAN DFPT permittivity and Born charges with their ground state (8 atoms, 75 k-points): 11 min on 4 vCPUs (AMD EPYC).", "Our DFT code, r²SCAN DFPT Γ-point phonons with their ground state (8 atoms, 75 k-points): 12 min on 16 vCPUs (AMD EPYC).", "pydefect, finite-size charge corrections, 13 runs: 1 to 4 s each on 4 vCPUs (AMD EPYC), summing to 29 s.", "Its runs, timed or not, include those on the perfect crystal, and the semilocal search for the defect's structures."]}}